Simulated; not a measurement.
{"formula": "RbMnScTe3", "space_group": "Cmcm", "property": "refractive index and optical absorption", "method": {"name": "r²SCAN+rVV10 by independent particles, moved to HSE06's gap, without excitons, local fields, phonons or spin–orbit coupling", "program": "dft", "known_error": "We have no test on magnets, and in our tests on 54 other crystals with direct gaps over 1.2 eV, it missed the refractive index measured below the gap by 3% on average."}, "notes": ["In a magnet one shift for all transitions is crude, and those within an ion's own shell, which colour many such crystals, are missing. If p, d or f levels of Te form a band edge, spin–orbit coupling mixes them, which can brighten a weak or forbidden transition, though not one that parity forbids, and can shrink the spread between polarisations.", "The onsets share the error of HSE06's gap. In our tests on eight chalcogenides of divalent manganese, HSE06 missed the measured gap by 0.3 eV on average, and was about 1 eV too narrow in the one oxide.", "The remaining notes are on the crystal's structure and ground state.", "Without a U, the gap in r²SCAN+rVV10 of a compound with moments on an open d shell can be several times too narrow.", "With spin–orbit coupling a gap in r²SCAN+rVV10 is usually too narrow, so it needn't be nearer the real one than the gap without.", "r²SCAN+rVV10 can choose the wrong magnetic order, or give one to a crystal that really has none."], "caution": "Some of these results are doubtful; see the notes after them.", "structure": {"cell": {"a": 4.269, "b": 16.026, "c": 11.262}, "sites": [["Rb", "4c", 0, 0.2513, 0.25], ["Mn", "4c", 0, 0.5384, 0.25], ["Sc", "4a", 0, 0, 0], ["Te", "4c", 0, 0.9354, 0.25], ["Te", "8f", 0, 0.376, 0.5475]], "relaxed_in": "r²SCAN+rVV10", "starting_structure": "a calculated one from the Alexandria database"}, "values": {"refractive_index_at_long_wavelengths": 2.69, "electronic_permittivity": 7.22, "refractive_index_at_589_nm": 3.39, "refractive_index_at_589_nm_by_polarisation": {"along a": 3.64, "along b": 2.8, "along c": 3.68}, "birefringence_at_long_wavelengths": 0.32, "birefringence_at_589_nm": 0.874, "abbe_number": null, "onset_of_direct_absorption_at_1_per_μm_eV": 2.03, "onset_above_band_gap_eV": 0.15, "onset_of_direct_absorption_at_10_per_μm_eV": 2.29, "direct_absorption_at_589_nm_per_μm": 2.6, "efficiency_of_an_ideal_solar_cell_0.5_μm_thick_by_direct_absorption_percent": 20.1}, "ground_state": {"method": "r²SCAN+rVV10", "program": "dft", "energy_above_hull_meV_per_atom": 0, "magnetic_order": "antiferromagnetic"}, "notes_on_the_results": {"notes": ["Every transition is moved up by 0.55 eV, which makes the least direct gap 1.89 eV, as in HSE06. That is also its band gap, to within 0.02 eV.", "The transition across r²SCAN+rVV10's least direct gap is forbidden or nearly so: its Kane energy 2|p|²/m is under 0.01 eV. The first transition at that point whose mean Kane energy is 1 eV or more lies 0.72 eV higher.", "Some polarisation reaches 1 per μm at 2.01 eV, and at 2.22 eV all of them do, a spread of 0.21 eV. By axis, it is first reached at 2.01 eV along a, 2.22 eV along b and 2.16 eV along c.", "Up to 9 eV, the mean ε₂, smoothed by 0.1 eV, has peaks of 8.9 at 2.7 eV, 6.9 at 4.2 eV and 6.7 at 6.8 eV.", "Light of 589 nm lies above the direct gap, so the index there is the real part of a complex one, which we haven't tested and which can change fast with the wavelength. The mean index rises by 0.5246 from 656 to 486 nm, for an Abbe number of 4.6, which doesn't count, since the crystal absorbs at or near those wavelengths.", "Sunlight (AM1.5G) offers 17.5 mA/cm² above the band gap of 1.88 eV, of which a film 500 nm thick on a mirror, with no reflection at its front, absorbs 13.9. With only the radiative loss of a perfect absorber with that gap, a film's efficiency would be 20.1%.", "Spin–orbit coupling, which is left out, narrows the band gap by an estimated 0.16 eV, and may move the onsets by as much. The absorption at 589 nm could then be much stronger.", "The remaining notes are on the crystal's structure and ground state.", "The ground state's band edges weren't searched for again with spin–orbit coupling, so its gap with that may be too wide."]}, "run_times": {"this_property": ["HSE06 single point with band energies (24 atoms, 8 k-points, bands at 4 k-points, spin-polarised): 84 s on 32 vCPUs (Intel Xeon).", "r²SCAN+rVV10 single point with independent-particle optics (24 atoms, 60 k-points, 339 bands, k·p interpolation between the k-points, spin-polarised): 8.5 min on 16 vCPUs (Intel Xeon).", "r²SCAN+rVV10 single point with independent-particle optics (24 atoms, 60 k-points, 1 k-point for the optics, 79 empty bands, spin-polarised): 76 s on 16 vCPUs (Intel Xeon).", "Together these used 3.4 vCPU-hours."]}}